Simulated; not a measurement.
{"molecule": "MoO(acac)2", "what": "The cross section and rate for the ionisation of bis(acetylacetonato)oxomolybdenum by electrons, with its polarisability, in the gas", "formula": "C10H14MoO5", "ligands": {"acac": "acetylacetonato"}, "about": "Each species is calculated as one molecule in vacuum, in its lowest form found. Molecules are chosen to fill series, and some have never been made.", "series": ["The ions of Mo(O)X2, in the gas", "The ions of MoOₙ(acac)2, in the gas", "The ions of MoO(acac)ₙ, in the gas"], "method": {"structure": "The lowest form found of the neutral, a singlet, from starts that the learned potential OrbMol-v2 proposed. It was relaxed in ωB97X-D3(BJ), in PySCF.", "cross_section": "The binary-encounter-Bethe (BEB) model of Kim and Rudd (Phys. Rev. A 50, 3954), a formula with no fitted constant, on the binding and kinetic energies of Hartree–Fock orbitals from PySCF 2.15.1. Those are in def2-TZVP. The level with the largest share (99%) of the orbital that ωB97X-D3(BJ)'s ion lacks is moved to ωB97M-V's vertical ionisation energy, as is any that lies above that, and the others keep Hartree–Fock's energies, which are often too deep. The rates depend strongly on those levels, so they're rougher than the peak. It's the total over all the ions that a collision gives, but leaves out excitation followed by autoionisation. Orbitals of like energies are listed together. Atoms beyond Ne have that basis uncontracted, and SBKJC core potentials, after Huo and Kim (Chem. Phys. Lett. 319, 576). Ionisation from those cores is left out.", "on_G₀W₀'s_levels": "The same sum, on ωB97X-D3(BJ)'s orbitals in that basis, with their binding energies from PySCF's G₀W₀ (density-fitted, by analytic continuation), and with no level moved. Each estimates a band of the photoelectron spectrum, without spin–orbit coupling, though beyond about 20 eV a real band often breaks up into satellites. Levels that DFT puts deeper than 40 eV only keep DFT's energies, and are marked so. A level's make-up is Löwdin's, in the free atoms' orbitals.", "dipole_and_polarisability": "ωB97M-V without its VV10 term, in PySCF, with all electrons in x2c-TZVPPall and diffuse functions. The polarisability is the electronic part alone, from the dipole in small static fields."}, "checks_against_measurements": ["On 1 measured peak cross section of a transition metal's compound, BEB on Hartree–Fock's levels is off by 0.30 Å² (2.0%), but that is too few to judge. BEB on G₀W₀'s levels is off by 9.7%.", "The rates, and the cross sections away from the peak, aren't checked.", "On 23 measured first photoelectron bands of transition metals' compounds (mostly closed shells), G₀W₀ is off by a mean of 0.25 eV (2.6%) and at most 0.7 eV, which passes the limit of 5% that was set beforehand. Their deeper levels aren't checked.", "On 16 measured polarisabilities (of hydrides, halides, three metallocenes and OsO4), ωB97M-V is off by a mean of 0.31 Å³ (3.6%), which passes the limit of 6% that was set beforehand, as do its trends. It had no case like this one, so this counts as unchecked."], "doubts": ["Some of these results are doubtful; see the notes after them."], "vertical_ionisation_energy_eV": {"ωB97M-V": 6.12, "PBE0-D3(BJ)": 5.74, "r²SCAN-D4": 5.39, "B2GP-PLYP-D3(BJ)": 5.75}, "Hartree–Fock_orbitals_[binding_eV,kinetic_eV,electrons]": [[8.7, 62.9, 2, "moved to the ionisation energy"], [9.3, 38.6, 2], [9.5, 36.9, 2], [11.7, 60.1, 2], [12.1, 58.0, 2], [12.4, 58.6, 2], [13.1, 55.0, 2], [13.5, 53.4, 4], [13.7, 61.3, 2], [13.9, 49.0, 2], [14.2, 46.0, 2], [14.5, 40.0, 2], [14.8, 41.2, 2], [15.0, 33.2, 4], [15.2, 45.7, 2], [15.5, 29.9, 4], [15.7, 40.0, 2], [16.3, 32.5, 4], [16.3, 47.7, 2], [16.7, 44.9, 2], [16.9, 32.8, 4], [18.3, 37.0, 4], [18.9, 49.4, 4], [19.7, 54.4, 2], [20.7, 52.1, 2], [22.1, 47.2, 4], [26.2, 37.6, 4], [27.7, 40.3, 4], [29.1, 45.1, 4], [32.2, 83.2, 2], [37.6, 70.3, 8], [51.0, 50.3, 4], [52.4, 49.5, 2], [82.6, 32.9, 2], [306.8, 435.9, 20], [559.2, 794.4, 10]], "BEB_cross_section_Å²": {"8 eV": 0.483, "10 eV": 1.11, "12 eV": 2.08, "15 eV": 4.18, "20 eV": 10.4, "30 eV": 20.7, "50 eV": 30.3, "70 eV": 33.1, "100 eV": 33.2, "200 eV": 27.4, "500 eV": 16.6, "1000 eV": 10.2}, "its_peak": {"eV": 84, "Å²": 33.5}, "BEB_rate_coefficient_for_Maxwellian_electrons_m³_per_s": {"kT = 2 eV": {"value": 1.5e-15, "with_the_methods'_highest_and_lowest_ionisation_energies": [1.5e-15, 2.3e-15]}, "kT = 3 eV": {"value": 8e-15, "with_the_methods'_highest_and_lowest_ionisation_energies": [8e-15, 1e-14]}, "kT = 5 eV": {"value": 4.2e-14, "with_the_methods'_highest_and_lowest_ionisation_energies": [4.2e-14, 4.7e-14]}, "kT = 10 eV": {"value": 2.1e-13, "with_the_methods'_highest_and_lowest_ionisation_energies": [2.1e-13, 2.2e-13]}}, "on_G₀W₀'s_levels": {"G₀W₀_levels_[binding_eV,kinetic_eV,electrons,make-up]": [[6.1, 61.2, 2, "86% Mo 4d"], [8.8, 44.2, 2, "59% C 2p, 37% O 2p"], [9.0, 41.6, 2, "61% C 2p, 34% O 2p"], [10.0, 63.2, 2, "71% O 2p, 25% C 2p"], [10.4, 61.4, 2, "59% O 2p, 30% C 2p"], [10.7, 61.6, 2, "80% O 2p"], [11.4, 55.3, 2, "62% O 2p"], [11.8, 56.5, 2, "71% O 2p"], [12.1, 54.9, 2, "62% O 2p"], [12.1, 62.4, 2, "64% O 2p"], [12.4, 50.2, 2, "56% O 2p, 29% C 2p"], [12.8, 47.4, 2, "54% O 2p, 25% C 2p"], [13.2, 40.9, 2, "38% C 2p, 36% O 2p"], [13.4, 41.6, 2, "34% O 2p, 34% C 2p"], [13.7, 48.7, 2, "42% C 2p, 32% O 2p"], [13.8, 35.4, 4, "55% C 2p, 30% H 1s"], [14.3, 40.3, 2, "48% C 2p, 24% H 1s"], [14.4, 30.9, 4, "56% C 2p, 35% H 1s"], [14.4, 48.9, 2, "50% C 2p, 35% O 2p"], [14.8, 43.4, 2, "53% C 2p, 32% O 2p"], [15.1, 31.6, 6, "58% C 2p"], [15.4, 32.9, 2, "57% C 2p, 26% O 2p"], [16.3, 35.7, 4, "56% C 2p"], [16.6, 49.8, 4, "42% O 2p, 38% C 2p"], [17.3, 54.6, 2, "35% O 2p, 22% C 2p"], [18.1, 52.7, 2, "47% O 2p"], [19.4, 47.3, 4, "38% C 2p, 28% C 2s"], [22.7, 38.6, 4, "44% C 2s, 30% C 2p"], [24.0, 41.3, 4, "48% C 2s, 22% C 2p"], [24.8, 46.1, 4, "54% C 2s, 22% C 2p"], [26.7, 85.0, 2, "81% O 2s"], [31.4, 70.7, 8, "56% O 2s"], [44.9, 50.1, 4, "97% Mo 4p", "DFT's"], [46.6, 49.5, 2, "92% Mo 4p", "DFT's"], [72.4, 33.1, 2, "97% Mo 4s", "DFT's"], [280.6, 435.4, 20, "99% C 1s", "DFT's"], [522.9, 793.8, 10, "100% O 1s", "DFT's"]], "BEB_cross_section_Å²": {"8 eV": 0.521, "10 eV": 1.34, "12 eV": 2.78, "15 eV": 6.27, "20 eV": 14.4, "30 eV": 26.4, "50 eV": 36.8, "70 eV": 39.5, "100 eV": 39.0, "200 eV": 31.7, "500 eV": 19.0, "1000 eV": 11.6}, "its_peak": {"eV": 79, "Å²": 39.6}, "BEB_rate_coefficient_for_Maxwellian_electrons_m³_per_s": {"kT = 2 eV": 2e-15, "kT = 3 eV": 1.1e-14, "kT = 5 eV": 5.7e-14, "kT = 10 eV": 2.7e-13}, "agreement": "Its first level, at 6.06 eV, is 1% below ωB97M-V's vertical ionisation energy without its spin–orbit shift. Its peak is 18% above that on Hartree–Fock's levels, and its rate at kT = 3 eV is 35% above theirs."}, "in_ωB97M-V": {"dipole_moment_D": 3.41, "mean_polarisability_Å³": 27.0}, "atoms_in_ωB97X-D3(BJ)_Å": "Mo 0.000 0.000 0.000; O 1.410 0.372 -0.768; C -0.367 2.856 3.277; C -0.121 1.530 2.603; O -0.500 1.475 1.385; C 0.461 0.477 3.327; C 0.634 -0.827 2.836; C 1.163 -1.905 3.746; O 0.358 -1.218 1.652; H -1.442 3.087 3.222; H -0.039 2.866 4.325; H 0.162 3.641 2.715; H 0.735 0.668 4.365; H 1.373 -1.539 4.759; H 2.082 -2.319 3.304; H 0.428 -2.723 3.792; C -3.205 1.368 -2.625; C -2.297 0.390 -1.925; O -1.626 0.885 -0.959; C -2.264 -0.951 -2.342; C -1.542 -1.968 -1.696; C -1.676 -3.394 -2.166; O -0.765 -1.809 -0.696; H -3.899 1.798 -1.887; H -3.774 0.907 -3.443; H -2.595 2.196 -3.018; H -2.894 -1.235 -3.184; H -0.679 -3.767 -2.448; H -2.363 -3.497 -3.016; H -2.029 -4.013 -1.327", "notes_on_the_results": {"doubts": ["ωB97M-V lies 0.37 eV outside the other functionals' range for the vertical ionisation energy, so the main value is unsure. In smaller compounds of transition metals where it did so, CCSD(T) usually lay towards the others."]}, "run_times": ["ωB97X-D3(BJ) relaxations of a neutral species, with its vibrations, and its single points in four functionals and with spin–orbit coupling, and its ions at that structure, its Hartree–Fock orbitals and its dipole in small fields, in PySCF (30 atoms): 3,813 s on 16 vCPUs (AMD EPYC).", "ωB97X-D3(BJ) single points of a neutral and its cation, with the neutral's Hartree–Fock orbitals and G0W0 levels, in PySCF (30 atoms): 870 s on 32 vCPUs (Intel Xeon)."]}